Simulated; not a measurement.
{"title": "Infrared bands before and after a step.", "sort": "first ligand exchange", "process": "Steps of this sort occur in an inhibitor's adsorption for area-selective deposition. These molecules and this surface are one of many combinations that were calculated for comparison, and need not be a working process.", "equation": "N–H* + SiMe₃(NMe₂) → N–SiMe₃* + HNMe₂", "notation": "A star marks what is bound to the surface. Me is methyl and NMe₂ is dimethylamido.", "molecules": ["SiMe₃(NMe₂), (dimethylamino)trimethylsilane (DMATMS)", "HNMe₂, dimethylamine"], "series": [{"series": "on several surfaces: SiMe₃(NMe₂) binds at X–H and loses NMe₂ as HNMe₂", "what_changes": "the surface"}, {"what_changes": "the rest of the precursor", "here": "SiMe₃(NMe₂)"}], "method": {"structures": "The slab was cut from the bulk crystal, with 7 atomic layers and an H-capped back. The lowest 2 layers and their H are held. The top's arrangement is the lowest in DFT of several that annealing with the learned potential PET-MAD-S proposed. The cell has r²SCAN+rVV10's own lattice constants. A learned potential (or in a few steps a rule) proposed the step's product, and r²SCAN+rVV10 in our DFT code relaxed it and the surface before the step. Lower forms may exist. The periodic cell is 10.87 by 10.87 Å at 90°, with about 10 Å of vacuum along z. For this record each method relaxed all but the 32 held atoms again, in that same cell, by our quasi-Newton optimiser on VASP's forces, to 0.015 eV/Å unless a doubt says otherwise.", "dft": "Plane-wave PAW DFT in VASP 6.6.1, with a cutoff of 520 eV, a 2×2 mesh of k-points shifted from Γ by 0.5 and 0.5 of a step, Gaussian smearing of 0.01 eV, a dipole correction, and no spin unless a note says so. A value is r²SCAN+rVV10's unless it names another method.", "vibrations": "Each method's force constants are from central differences of its forces, at ±0.03 Å, or ±0.015 Å for an H on C, N, O, F or another H. Only the atoms whose positions are listed move: the added and the reacting groups, some other groups whose bond to H the step stretches, shortens or turns, and some of the atoms that hold them. The others are held in place, and atoms that a translation of the slab relates share their constants.", "bands": "A band gathers nearby modes with one assignment, and gives their summed intensity and their mean wavenumber, weighted by the intensities of r²SCAN+rVV10's modes. Another method's modes, and those with every moving H replaced by D, are matched by overlap, and left out where that is poor. Modes under 300 cm⁻¹ aren't given, nor the slab's own, nor most that are dark because like groups move out of phase. A band's coupling is the kinetic energy that the held neighbours would have as free masses, as a share of its own. It's stated from 4%, where the band is less sure, and the band is left out from 8%, or from 30% for a ligand's own motion. Some that are given still lie among the slab's own phonons, and would mix with them.", "assignments": "Our code makes the assignments, by each bond's share of the potential energy and the bends' kinetic energies. Shares are rough for bends, and for bonds in a ring or a bridge, so a name with a share under half is unsure too. “On” lists a group's bonded neighbours, and a dash says nothing of a bond's order. Symmetric and antisymmetric compare a bridge's bonds to like atoms, and otherwise the like bonds of the atom that is named first. A group is called hydrogen-bonded if its H points towards a C, N, O or F within 2.2 Å, and weakly so within 2.6 Å. Those limits are 2.3 and 2.9 Å for a heavier chalcogen or halogen, and 1.8 and 2.05 Å for a hydride. A force constant is the Cartesian one between the bond's two atoms, along the bond, and not a valence one.", "intensities": "An intensity is the usual double-harmonic one, per mole of cells, for only the named directions of the field. The normal one is from the slope of the whole cell's dipole, so it includes the slab's screening, and is that for a field in the vacuum. That slope is found from the forces in fields of ±0.1 V/Å. The in-plane one sums both directions, from PBEsol's Born charges by perturbation theory, with no dipole correction. These are rough on so few k-points, and what their sum misses zero by is taken off the slab's own heavy atoms. ", "anharmonicity": "“With anharmonicity” is an estimate for stretches of H, which takes each bond as a Morse oscillator whose exponent is from DFT's forces at ±0.06 Å, with one exponent for all of a carbon's H. It's rough for hydrogen-bonded groups."}, "known_errors": ["Against 31 measured bands of groups on semiconductors, r²SCAN+rVV10's wavenumbers (with anharmonicity for stretches of H, and otherwise harmonic) are a median 0.6% off, or 12 cm⁻¹, with 12 too high. 30 are within 6%, and the worst is 7% off. Of 23 differences of 20 cm⁻¹ or more between like bands, 23 have the right sign, and their median error is 30%. That passed our marks, which were a median of 2.5%, nine in ten within 6%, four signs in five, and differences to 50%.", "Intensities weren't checked on surfaces. In 21 measured bands of 8 small gases, r²SCAN+rVV10's are a median 18% off, and lie between 0.7 and 1.6 times the measured ones, which are themselves unsure by 10 to 20%.", "The former's intensities of over 10 km/mol changed by a median of under 1% (at most 87%).", "The former's intensities of over 10 km/mol changed by a median 3% (at most 25%).", "Wavenumbers are unscaled, and are for this one structure at rest, with its periodic images moving in phase. Overtones, Fermi resonances, line widths, temperature, other conformers and sites, and coupling to groups that are held are all left out."], "before_the_step": {"moving_atoms": "Si₄N₃H₇", "modes_given": "21 of 42", "bands": [{"assignment": "antisymmetric N–H stretch of NH₂ on Si", "at": "N73 N83 N86", "modes": 3, "harmonic_per_cm": {"r²SCAN+rVV10": 3569, "rev-vdW-DF2": 3456, "PBEsol": 3485}, "with_anharmonicity_per_cm": 3410, "harmonic_with_D_per_cm": 2630, "bond_Å": {"r²SCAN+rVV10": 1.013, "rev-vdW-DF2": 1.024, "PBEsol": 1.024}, "force_constant_eV_per_Å2": 41.3}, {"assignment": "symmetric N–H stretch of NH₂ on Si", "at": "N73 N83 N86", "modes": 3, "harmonic_per_cm": {"r²SCAN+rVV10": 3479, "rev-vdW-DF2": 3368, "PBEsol": 3391}, "with_anharmonicity_per_cm": 3320, "harmonic_with_D_per_cm": 2515, "bond_Å": {"r²SCAN+rVV10": 1.014, "rev-vdW-DF2": 1.024, "PBEsol": 1.024}, "force_constant_eV_per_Å2": 41.3}, {"assignment": "Si–H stretch of SiH on three Si", "at": "Si53", "modes": 1, "harmonic_per_cm": {"r²SCAN+rVV10": 2124, "rev-vdW-DF2": 2047, "PBEsol": 2062}, "with_anharmonicity_per_cm": 2042, "harmonic_with_D_per_cm": 1527, "bond_Å": {"r²SCAN+rVV10": 1.498, "rev-vdW-DF2": 1.511, "PBEsol": 1.512}, "force_constant_eV_per_Å2": 15.5}, {"assignment": "scissor of NH₂ on Si", "at": "N73 N83 N86", "modes": 3, "harmonic_per_cm": {"r²SCAN+rVV10": 1567, "rev-vdW-DF2": 1525, "PBEsol": 1501}, "harmonic_with_D_per_cm": 1164}, {"assignment": "rock of NH₂ on Si", "at": "N73 N83 N86", "modes": 3, "harmonic_per_cm": {"r²SCAN+rVV10": 865, "rev-vdW-DF2": 846, "PBEsol": 836}, "harmonic_with_D_per_cm": 656, "normal_intensity_km_per_mol": {"r²SCAN+rVV10": 0.0, "rev-vdW-DF2": 0.2, "PBEsol": 0.1}}, {"assignment": "Si–N stretch of NH₂ on Si", "at": "N73 N83 N86", "modes": 3, "harmonic_per_cm": {"r²SCAN+rVV10": 810, "rev-vdW-DF2": 784, "PBEsol": 797}, "range_per_cm": [796, 810], "harmonic_with_D_per_cm": 770, "bond_Å": {"r²SCAN+rVV10": 1.743, "rev-vdW-DF2": 1.758, "PBEsol": 1.751}, "force_constant_eV_per_Å2": 19.9}, {"assignment": "bend of SiH on three Si", "at": "Si53", "modes": 2, "harmonic_per_cm": {"r²SCAN+rVV10": 620, "rev-vdW-DF2": 591, "PBEsol": 582}, "range_per_cm": [608, 624], "harmonic_with_D_per_cm": 459, "normal_intensity_km_per_mol": {"r²SCAN+rVV10": 0.4, "rev-vdW-DF2": 0.4, "PBEsol": 0.2}}, {"assignment": "wag of NH₂ on Si", "at": "N73 N83 N86", "modes": 3, "harmonic_per_cm": {"r²SCAN+rVV10": 532, "rev-vdW-DF2": 525, "PBEsol": 523}, "range_per_cm": [532, 547], "harmonic_with_D_per_cm": 429}], "positions_Å": "Si49 3.24 4.95 13.71; Si53 7.64 5.94 13.68; Si55 -2.20 -0.48 13.71; Si56 0.52 2.24 13.71; N73 2.93 5.45 15.36; H74 2.53 4.74 15.96; H75 2.43 6.32 15.48; H81 8.02 5.56 15.08; N83 -2.50 0.01 15.36; H84 -2.92 -0.69 15.96; H85 -3.00 0.89 15.48; N86 0.22 2.73 15.36; H87 -0.20 2.03 15.96; H88 -0.29 3.60 15.48"}, "after_the_step": {"moving_atoms": "Si₅C₃H₁₅N₃", "modes_given": "47 of 78", "bands": [{"assignment": "antisymmetric N–H stretch of weakly hydrogen-bonded NH₂ on Si", "at": "N73", "modes": 1, "harmonic_per_cm": {"r²SCAN+rVV10": 3576, "rev-vdW-DF2": 3470, "PBEsol": 3475}, "with_anharmonicity_per_cm": 3418, "harmonic_with_D_per_cm": 2634, "bond_Å": {"r²SCAN+rVV10": 1.013, "rev-vdW-DF2": 1.022, "PBEsol": 1.024}, "force_constant_eV_per_Å2": 41.4, "hydrogen_bond": "2.49 Å from H to C"}, {"assignment": "antisymmetric N–H stretch of NH₂ on Si", "at": "N83", "modes": 1, "harmonic_per_cm": {"r²SCAN+rVV10": 3549, "rev-vdW-DF2": 3436, "PBEsol": 3470}, "with_anharmonicity_per_cm": 3390, "harmonic_with_D_per_cm": 2614, "normal_intensity_km_per_mol": {"r²SCAN+rVV10": 1.9, "rev-vdW-DF2": 1.7, "PBEsol": 2.0}, "bond_Å": {"r²SCAN+rVV10": 1.015, "rev-vdW-DF2": 1.025, "PBEsol": 1.025}, "force_constant_eV_per_Å2": 40.9}, {"assignment": "symmetric N–H stretch of weakly hydrogen-bonded NH₂ on Si", "at": "N73", "modes": 1, "harmonic_per_cm": {"r²SCAN+rVV10": 3485, "rev-vdW-DF2": 3380, "PBEsol": 3386}, "with_anharmonicity_per_cm": 3326, "harmonic_with_D_per_cm": 2520, "bond_Å": {"r²SCAN+rVV10": 1.013, "rev-vdW-DF2": 1.023, "PBEsol": 1.024}, "force_constant_eV_per_Å2": 41.3, "hydrogen_bond": "2.49 Å from H to C"}, {"assignment": "symmetric N–H stretch of NH₂ on Si", "at": "N83", "modes": 1, "harmonic_per_cm": {"r²SCAN+rVV10": 3462, "rev-vdW-DF2": 3353, "PBEsol": 3381}, "with_anharmonicity_per_cm": 3303, "harmonic_with_D_per_cm": 2503, "normal_intensity_km_per_mol": {"r²SCAN+rVV10": 1.9, "rev-vdW-DF2": 1.4, "PBEsol": 2.1}, "bond_Å": {"r²SCAN+rVV10": 1.015, "rev-vdW-DF2": 1.025, "PBEsol": 1.025}, "force_constant_eV_per_Å2": 40.8}, {"assignment": "N–H stretch of weakly hydrogen-bonded NH on two Si", "at": "N86", "modes": 1, "harmonic_per_cm": {"r²SCAN+rVV10": 3369, "rev-vdW-DF2": 3240, "PBEsol": 3185}, "with_anharmonicity_per_cm": 3188, "harmonic_with_D_per_cm": 2463, "normal_intensity_km_per_mol": {"r²SCAN+rVV10": 0.2, "rev-vdW-DF2": 0.4, "PBEsol": 0.9}, "bond_Å": {"r²SCAN+rVV10": 1.022, "rev-vdW-DF2": 1.033, "PBEsol": 1.038}, "force_constant_eV_per_Å2": 38.3, "hydrogen_bond": "2.26 Å from H to N"}, {"assignment": "antisymmetric C–H stretch of CH₃ on Si", "at": "C90 C94 C98", "modes": 6, "harmonic_per_cm": {"r²SCAN+rVV10": 3092, "rev-vdW-DF2": 3004, "PBEsol": 3029}, "range_per_cm": [3076, 3101], "by_field_per_cm": {"normal": 3087, "in_plane": 3096}, "with_anharmonicity_per_cm": 2965, "harmonic_with_D_per_cm": 2287, "normal_intensity_km_per_mol": {"r²SCAN+rVV10": 23, "rev-vdW-DF2": 21, "PBEsol": 14}, "in_plane_intensity_km_per_mol": {"PBEsol": 39}, "bond_Å": {"r²SCAN+rVV10": 1.094, "rev-vdW-DF2": 1.103, "PBEsol": 1.104}, "force_constant_eV_per_Å2": 30.0}, {"assignment": "symmetric C–H stretch of CH₃ on Si", "at": "C90 C94 C98", "modes": 3, "harmonic_per_cm": {"r²SCAN+rVV10": 3008, "rev-vdW-DF2": 2927, "PBEsol": 2939}, "range_per_cm": [2999, 3014], "with_anharmonicity_per_cm": 2881, "harmonic_with_D_per_cm": 2162, "normal_intensity_km_per_mol": {"r²SCAN+rVV10": 2.7, "rev-vdW-DF2": 2.8, "PBEsol": 1.9}, "in_plane_intensity_km_per_mol": {"PBEsol": 13}, "bond_Å": {"r²SCAN+rVV10": 1.095, "rev-vdW-DF2": 1.103, "PBEsol": 1.104}, "force_constant_eV_per_Å2": 29.9}, {"assignment": "Si–H stretch of SiH on three Si", "at": "Si53", "modes": 1, "harmonic_per_cm": {"r²SCAN+rVV10": 2149, "rev-vdW-DF2": 2076, "PBEsol": 2082}, "with_anharmonicity_per_cm": 2069, "harmonic_with_D_per_cm": 1545, "bond_Å": {"r²SCAN+rVV10": 1.494, "rev-vdW-DF2": 1.507, "PBEsol": 1.509}, "force_constant_eV_per_Å2": 15.8}, {"assignment": "scissor of NH₂ on Si", "at": "N73 N83", "modes": 2, "harmonic_per_cm": {"r²SCAN+rVV10": 1569, "rev-vdW-DF2": 1525, "PBEsol": 1501}, "range_per_cm": [1565, 1571], "harmonic_with_D_per_cm": 1162}, {"assignment": "antisymmetric deformation of CH₃ on Si", "at": "C90 C94 C98", "modes": 6, "harmonic_per_cm": {"r²SCAN+rVV10": 1441, "rev-vdW-DF2": 1403, "PBEsol": 1377}, "range_per_cm": [1430, 1454], "by_field_per_cm": {"normal": 1447, "in_plane": 1440}, "harmonic_with_D_per_cm": 1041, "normal_intensity_km_per_mol": {"r²SCAN+rVV10": 8.5, "rev-vdW-DF2": 8.0, "PBEsol": 8.9}, "in_plane_intensity_km_per_mol": {"PBEsol": 45}}, {"assignment": "umbrella of CH₃ on Si", "at": "C90 C94 C98", "modes": 3, "harmonic_per_cm": {"r²SCAN+rVV10": 1259, "rev-vdW-DF2": 1231, "PBEsol": 1201}, "range_per_cm": [1258, 1269], "harmonic_with_D_per_cm": 1001, "normal_intensity_km_per_mol": {"r²SCAN+rVV10": 24, "rev-vdW-DF2": 19, "PBEsol": 1.6}, "in_plane_intensity_km_per_mol": {"PBEsol": 220}}, {"assignment": "bend of NH on two Si", "at": "N86", "modes": 1, "harmonic_per_cm": {"r²SCAN+rVV10": 1242, "rev-vdW-DF2": 1216, "PBEsol": 1208}}, {"assignment": "antisymmetric Si–N stretch of NH on two Si", "at": "N86", "modes": 1, "harmonic_per_cm": {"r²SCAN+rVV10": 954, "rev-vdW-DF2": 921, "PBEsol": 933}, "bond_Å": {"r²SCAN+rVV10": 1.731, "rev-vdW-DF2": 1.743, "PBEsol": 1.738}, "force_constant_eV_per_Å2": 19.3}, {"assignment": "rock of NH₂ on Si", "at": "N73 N83", "modes": 2, "harmonic_per_cm": {"r²SCAN+rVV10": 872, "rev-vdW-DF2": 852, "PBEsol": 845}, "range_per_cm": [867, 874], "harmonic_with_D_per_cm": 660, "normal_intensity_km_per_mol": {"r²SCAN+rVV10": 0.4, "rev-vdW-DF2": 0.6, "PBEsol": 0.4}}, {"assignment": "rock of CH₃ on Si", "at": "C90 C94 C98", "share_percent": 73, "modes": 3, "harmonic_per_cm": {"r²SCAN+rVV10": 852, "rev-vdW-DF2": 833, "PBEsol": 822}, "range_per_cm": [843, 863], "harmonic_with_D_per_cm": 738, "normal_intensity_km_per_mol": {"r²SCAN+rVV10": 43, "rev-vdW-DF2": 36, "PBEsol": 43}, "in_plane_intensity_km_per_mol": {"PBEsol": 340}}, {"assignment": "Si–N stretch of NH₂ on Si", "at": "N73 N83", "modes": 2, "harmonic_per_cm": {"r²SCAN+rVV10": 792, "rev-vdW-DF2": 765, "PBEsol": 772}, "range_per_cm": [785, 794], "harmonic_with_D_per_cm": 748, "bond_Å": {"r²SCAN+rVV10": 1.751, "rev-vdW-DF2": 1.767, "PBEsol": 1.762}, "force_constant_eV_per_Å2": 18.9}, {"assignment": "rock of CH₃ on Si", "at": "C90 C94 C98", "share_percent": 68, "mixed_with": "antisymmetric Si–C stretch of CH₃ on Si (16%)", "modes": 2, "harmonic_per_cm": {"r²SCAN+rVV10": 758, "rev-vdW-DF2": 743, "PBEsol": 733}, "range_per_cm": [755, 759], "harmonic_with_D_per_cm": 622, "normal_intensity_km_per_mol": {"r²SCAN+rVV10": 6.9, "rev-vdW-DF2": 5.9, "PBEsol": 5.2}, "in_plane_intensity_km_per_mol": {"PBEsol": 55}}, {"assignment": "antisymmetric Si–C stretch of CH₃ on Si", "at": "C90 C94 C98", "share_percent": 62, "mixed_with": "rock of CH₃ on Si (25%)", "modes": 2, "harmonic_per_cm": {"r²SCAN+rVV10": 691, "rev-vdW-DF2": 673, "PBEsol": 671}, "harmonic_with_D_per_cm": 565, "normal_intensity_km_per_mol": {"r²SCAN+rVV10": 0.7, "rev-vdW-DF2": 0.9, "PBEsol": 0.0}, "in_plane_intensity_km_per_mol": {"PBEsol": 12}, "bond_Å": {"r²SCAN+rVV10": 1.87, "rev-vdW-DF2": 1.881, "PBEsol": 1.875}, "force_constant_eV_per_Å2": 14.6}, {"assignment": "rock of CH₃ on Si", "at": "C90 C94 C98", "modes": 1, "harmonic_per_cm": {"r²SCAN+rVV10": 662, "rev-vdW-DF2": 651, "PBEsol": 631}, "harmonic_with_D_per_cm": 498, "normal_intensity_km_per_mol": {"r²SCAN+rVV10": 0.0, "rev-vdW-DF2": 0.1, "PBEsol": 0.0}, "in_plane_intensity_km_per_mol": {"PBEsol": 1.5}}, {"assignment": "bend of SiH on three Si", "at": "Si53", "share_percent": 78, "mixed_with": "wag of NH₂ on Si (15%)", "modes": 2, "harmonic_per_cm": {"r²SCAN+rVV10": 615, "rev-vdW-DF2": 592, "PBEsol": 580}, "range_per_cm": [602, 620], "by_field_per_cm": {"normal": 602, "in_plane": 615}, "harmonic_with_D_per_cm": 456}, {"assignment": "wag of NH₂ on Si", "at": "N83", "share_percent": 46, "mixed_with": "bend of SiH on three Si (33%)", "modes": 1, "harmonic_per_cm": {"r²SCAN+rVV10": 599}}, {"assignment": "symmetric Si–C stretch of CH₃ on Si", "at": "C90 C94 C98", "share_percent": 62, "modes": 1, "harmonic_per_cm": {"r²SCAN+rVV10": 590, "rev-vdW-DF2": 577}, "harmonic_with_D_per_cm": 525, "normal_intensity_km_per_mol": {"r²SCAN+rVV10": 6.7, "rev-vdW-DF2": 5.9}, "bond_Å": {"r²SCAN+rVV10": 1.872, "rev-vdW-DF2": 1.883, "PBEsol": 1.877}, "force_constant_eV_per_Å2": 14.5}, {"assignment": "wag of NH₂ on Si", "at": "N73", "modes": 1, "harmonic_per_cm": {"r²SCAN+rVV10": 558, "rev-vdW-DF2": 550, "PBEsol": 562}, "harmonic_with_D_per_cm": 444}, {"assignment": "bend of NH on two Si", "at": "N86", "share_percent": 66, "modes": 1, "harmonic_per_cm": {"r²SCAN+rVV10": 543, "rev-vdW-DF2": 547}, "harmonic_with_D_per_cm": 413}]}, "difference_spectrum": {"about": "r²SCAN+rVV10's harmonic spectrum of the moving groups alone, after the step less before, for a field along the normal, with Gaussian lines 20 cm⁻¹ wide at half height. These are its largest peaks above 1020 cm⁻¹ that come from the bands given, each as the km/mol of one line of the same height. A band that only shifts makes a loss beside a gain, though one of the two can be too low or too weak to be listed. Gases aren't included. Nor are any groups that were held, whose intensities can change by as much or more, as an adsorbate screens or turns them.", "peaks": [{"per_cm": 3579, "mostly": "antisymmetric N–H stretch of weakly hydrogen-bonded NH₂ on Si"}, {"per_cm": 3548, "gain": 1.8, "mostly": "antisymmetric N–H stretch of NH₂ on Si"}, {"per_cm": 3477, "mostly": "symmetric N–H stretch of NH₂ on Si"}, {"per_cm": 3457, "gain": 1.2, "mostly": "symmetric N–H stretch of NH₂ on Si"}, {"per_cm": 3092, "gain": 14, "mostly": "antisymmetric C–H stretch of CH₃ on Si"}, {"per_cm": 3014, "gain": 2.7, "mostly": "symmetric C–H stretch of CH₃ on Si"}, {"per_cm": 2149, "mostly": "Si–H stretch of SiH on three Si"}, {"per_cm": 2123, "mostly": "Si–H stretch of SiH on three Si"}, {"per_cm": 1566, "mostly": "scissor of NH₂ on Si"}, {"per_cm": 1447, "gain": 7.2, "mostly": "antisymmetric deformation of CH₃ on Si"}, {"per_cm": 1244, "mostly": "bend of NH on two Si"}], "held_groups": "By PBEsol's forces in fields of ±0.1 V/Å, and with each bond as a local mode, the held bonds' stretches' summed normal intensity goes from 4 to 2 km/mol for 2 N–H and from 52 to 46 km/mol for 3 Si–H."}, "run_times": ["r²SCAN+rVV10 relaxation in VASP, after a rough warm-up in PBEsol, 2 runs (88 to 100 atoms): 265 to 476 s each on 32 vCPUs (AMD EPYC).", "r²SCAN+rVV10 force constants and dipole derivatives by finite differences in VASP, after a rough warm-up in PBEsol, 12 runs (88 to 100 atoms): 1,055 to 5,279 s each on 32 vCPUs (AMD EPYC).", "r²SCAN+rVV10 forces in two fields along the normal in VASP, after a rough warm-up in PBEsol, 2 runs (88 to 100 atoms): 362 to 726 s each on 32 vCPUs (AMD EPYC).", "rev-vdW-DF2 relaxation in VASP, after a rough warm-up in PBEsol, 2 runs (88 to 100 atoms): 705 to 776 s each on 16 vCPUs (AMD EPYC, Intel Xeon).", "rev-vdW-DF2 force constants and dipole derivatives by finite differences in VASP, after a rough warm-up in PBEsol, 10 runs (88 to 100 atoms): 1,142 to 13,169 s each on 16 vCPUs (AMD EPYC, Intel Xeon).", "rev-vdW-DF2 forces in two fields along the normal in VASP, after a rough warm-up in PBEsol, 2 runs (88 to 100 atoms): 459 to 704 s each on 16 vCPUs (AMD EPYC).", "PBEsol relaxation in VASP, after a rough warm-up in PBEsol, 2 runs (88 to 100 atoms): 261 to 660 s each on 16 vCPUs (AMD EPYC).", "PBEsol force constants and dipole derivatives by finite differences in VASP, after a rough warm-up in PBEsol, 10 runs (88 to 100 atoms): 509 to 3,738 s each on 16 vCPUs (AMD EPYC, Intel Xeon).", "PBEsol Born charges by perturbation theory in VASP, after a rough warm-up in PBEsol, 2 runs (88 to 100 atoms): 1,191 to 1,321 s each on 16 vCPUs (AMD EPYC, Intel Xeon).", "PBEsol forces in two fields along the normal in VASP, after a rough warm-up in PBEsol, 2 runs (88 to 100 atoms): 426 to 459 s each on 16 vCPUs (AMD EPYC)."]}